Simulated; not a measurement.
{"formula": "Mg2FeO4", "space_group": "Cmmm", "property": "refractive index and optical absorption", "method": {"name": "r²SCAN+U by independent particles, moved to HSE06's gap, without excitons, local fields, phonons or spin–orbit coupling", "program": "dft", "known_error": "We have no test on magnets, and in our tests on 54 other crystals with direct gaps over 1.2 eV, it missed the refractive index measured below the gap by 3% on average."}, "notes": ["In a magnet one shift for all transitions is crude, and those within an ion's own shell, which colour many such crystals, are missing.", "The onsets share the error of HSE06's gap. In our tests on 44 magnetic insulators of 3d metals, HSE06 missed the measured gap, mostly an edge of absorption, by 0.7 eV on average, and was usually too wide.", "The remaining notes are on the crystal's structure and ground state.", "In our tests on oxides, the gap in r²SCAN with a U missed measured ones by 0.5 eV on average, and was about as often too wide as too narrow.", "r²SCAN+U can choose the wrong magnetic order, or give one to a crystal that really has none."], "values": {"refractive_index_at_long_wavelengths": 2.1, "electronic_permittivity": 4.41, "refractive_index_at_589_nm": 2.21, "refractive_index_at_589_nm_by_polarisation": {"along a": 2.05, "along b": 2.15, "along c": 2.41}, "birefringence_at_long_wavelengths": 0.287, "birefringence_at_589_nm": 0.358, "abbe_number": 12, "onset_of_direct_absorption_at_1_per_μm_eV": 3.2, "onset_above_band_gap_eV": 0.14, "onset_of_direct_absorption_at_10_per_μm_eV": 3.58, "direct_absorption_at_589_nm_per_μm": 0, "efficiency_of_an_ideal_solar_cell_0.5_μm_thick_by_direct_absorption_percent": 2.6}, "structure": {"cell": {"a": 5.966, "b": 8.188, "c": 2.919}, "sites": [["Mg", "4e", 0.25, 0.25, 0], ["Fe", "2c", 0.5, 0, 0.5], ["O", "4g", 0.2914, 0, 0], ["O", "4j", 0, 0.2725, 0.5]], "relaxed_in": "r²SCAN+U (U = 2.5 eV on Fe)", "starting_structure": "a calculated one from the Alexandria database"}, "ground_state": {"method": "r²SCAN+U", "program": "dft", "energy_above_hull_meV_per_atom": 65, "magnetic_order": "antiferromagnetic"}, "notes_on_the_results": {"notes": ["Every transition is moved up by 1.34 eV, which makes the least direct gap 3.19 eV, as in HSE06. The band gap in HSE06 is 3.06 eV, and without phonons nothing is absorbed between the two.", "The transition across r²SCAN+U's least direct gap is weak: its Kane energy 2|p|²/m is 0.15 eV, as a mean over polarisations (0.46 along a, 0.00 along b and 0.00 along c). The first transition at that point whose mean Kane energy is 1 eV or more lies 1.35 eV higher.", "Some polarisation reaches 1 per μm at 3.19 eV, and at 4.02 eV all of them do, a spread of 0.83 eV. By axis, it is first reached at 3.19 eV along a, 4.02 eV along b and 3.52 eV along c.", "Up to 10 eV, the mean ε₂, smoothed, has peaks of 3.2 at 3.7 eV, 6.0 at 4.6 eV and 5.9 at 6.2 eV.", "Sunlight (AM1.5G) offers 1.6 mA/cm² above the band gap of 3.06 eV, of which a film 500 nm thick on a mirror, with no reflection at its front, absorbs 1.0 by direct transitions. With only the radiative loss of a perfect absorber with that gap, a film's efficiency would be 2.6%."]}, "run_times": {"this_property": ["HSE06 single point with band energies (14 atoms, 48 k-points, bands at 7 k-points, spin-polarised): 36 s on 16 vCPUs (AMD EPYC).", "r²SCAN+U single point with independent-particle optics, 2 runs (14 atoms, 300 k-points, spin-polarised): 37 s (1 k-point for the optics, 29 empty bands) and 2.4 min (45 empty bands) on 16 vCPUs (AMD EPYC).", "Together these used 58 vCPU-minutes."]}}